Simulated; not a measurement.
{"formula": "EuTaO4", "space_group": "C2/c", "property": "electronic permittivity and Born charges", "method": {"name": "HSE06 perturbation theory, with the ions held, on the structure from r²SCAN, in its magnetic order", "program": "dft", "known_error": "In our tests of HSE06 on 15 magnetic insulators, beside four in which it gave no value or didn't finish, the electronic permittivity was typically 6% from the measured one, and no crystal's mean error was much over 10%, except in two compounds of Eu, whose values were 20 and 51% too high."}, "notes": ["The indices and the reflectance, at normal incidence, hold well below the gap and above the vibrations, and the polarisability is by Clausius and Mossotti's relation. A single permittivity is a mean over directions, and the single index and the reflectance follow from the mean electronic permittivity. The principal indices are listed lowest first, and the birefringence is their spread.", "Tensors have x along a and y in the plane of a and b, and a Born tensor is that of the atom at its site's listed position, with a row for each direction of the field. An element's sites are numbered in the structure's order.", "The structure's stability wasn't tested in HSE06.", "The values leave out spin–orbit coupling.", "The remaining notes are on the crystal's structure and ground state.", "r²SCAN puts Eu's filled 4f levels too high, which narrows the gap of a compound of divalent Eu or closes it, and its volume can be 5% too small. It also binds trivalent Eu too weakly, by about 0.6 eV for each Eu atom beyond its usual error, in our test against measurement.", "Beside the open 4f shell of trivalent Ce, Eu or Yb, the gap in r²SCAN usually opens at the 4f levels, and was 4 to 8 times too narrow in our tests on five oxides.", "r²SCAN can choose the wrong magnetic order, or give one to a crystal that really has none."], "caution": "Some of these results are doubtful; see the notes after them.", "values": {"electronic_permittivity": 4.23, "refractive_index": 2.06, "principal_refractive_indices": [2.019, 2.033, 2.119], "birefringence": 0.1, "reflectance_below_the_gap": 0.12, "electronic_polarisability_Å3_per_formula_unit": 9.45, "electronic_permittivity_tensor": [[4.39, 0, -0.18], [0, 4.13, 0], [-0.18, 0, 4.18]], "born_charges_e": [{"site": "Eu", "mean": 4.24, "tensor": [[4.49, 0, 0.1], [0, 4.01, 0], [0.43, 0, 4.22]]}, {"site": "Ta", "mean": 5.64, "tensor": [[5.95, 0, -0.79], [0, 5.51, 0], [-1.21, 0, 5.46]]}, {"site": "O1", "mean": -2.47, "tensor": [[-3.29, 1.0, 0.34], [0.96, -2.61, -0.59], [0.39, -0.53, -1.52]]}, {"site": "O2", "mean": -2.46, "tensor": [[-1.93, 0.15, 0.01], [0.1, -2.15, -0.55], [0, -0.6, -3.32]]}]}, "structure": {"cell": {"a": 7.081, "b": 11.075, "c": 5.104, "beta": 130.32}, "sites": [["Eu", "4e", 0, 0.131, 0.25], ["Ta", "4e", 0, 0.6011, 0.25], ["O", "8f", 0.1551, 0.2904, 0.6639], ["O", "8f", 0.2373, 0.4695, 0.2049]], "relaxed_in": "r²SCAN", "starting_structure": "a calculated one from the Materials Project"}, "ground_state": {"method": "r²SCAN", "program": "dft", "energy_above_hull_meV_per_atom": 0, "magnetic_order": "ferromagnetic", "kind_of_order_is_decided_in_this_method": false}, "notes_on_the_results": {"notes": ["Where the gap without exact exchange is narrow or closed, as it is here, HSE06's electronic permittivity can be far off.", "The remaining notes are on the crystal's structure and ground state.", "Its Eu has a moment of about 6 μB, which marks it as trivalent, or nearly so. The real trivalent ion has no moment in its ground state, since its orbital moment, which is left out here, cancels its spin. r²SCAN also puts its one empty majority-spin 4f level at or just above the Fermi level, which closes any real gap or makes it far too narrow.", "The magnetic order is undecided, since the lowest states are too close to rank with confidence.", "The gap depends on the order: in r²SCAN and on the same k-points, another state, with opposed spins and no net moment, has a gap that is 0.23 eV wider."]}, "run_times": {"this_property": ["HSE06 single point (12 atoms, 48 k-points, spin-polarised): 33 s on 16 vCPUs (AMD EPYC).", "HSE06 DFPT permittivity and Born charges with their ground state (12 atoms, 48 k-points, further k-points of its own for the field's response, spin-polarised): 3.3 min on 32 vCPUs (AMD EPYC).", "Together these used 1.9 vCPU-hours."]}}